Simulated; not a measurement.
{"material": "amorphous SiO₂/largely crystalline HfO₂ with an oxide layer of 75% Dy and 25% Y", "family": "dipole layers between amorphous silica and largely crystalline hafnia", "design": {"dopant": "Y", "codopant": "Dy", "share": 75}, "added_cations_1e14_per_cm2": {"Dy": 5.44, "Y": 1.81}, "method": "Learned potentials made this structure. NEP89 quenched the two films, and PET-MAD relaxed them, and then, with every mass set to 25 u, melted the middle of the stack at 5000 K, held it at 3200 K for 4.5 ps, cooled it to 1400 K in 9 ps and then to 100 K, and relaxed it. r²SCAN in our DFT code at 500 eV (PAW, Γ point, dipole correction) then relaxed it for up to 12 steps, towards 0.12 eV/Å. Atoms tagged 0 stayed where the potentials put them, and those tagged 2 moved as one body. The undoped stacks' and crystalline oxides' values were calculated beforehand in our DFT code, with the same PAW files. A threshold shift is the vacuum step of a blank, which is the same stack with a layer of HfO₂, less this stack's. The learned potential is poor for open 4f shells, so it melted Y in place of Dy, and only the DFT relaxation tells the two apart. There Dy is trivalent, with its 4f electrons held in the core, so their levels are left out of the gap.", "check_against_measurements": "This method missed its check: for six elements, differences between mean shifts were 0.32 V off, where 0.25 was allowed and predicting no change gives 0.44. That supports a large change's direction, and not its size. The other quantities are unchecked. Measured with Dy alone, in other stacks: about −0.25 V from a 1 nm cap, of which an unknown share reached the interface (Van Elshocht et al., Journal of Vacuum Science and Technology B 27, 209, 2009). Measured with Y alone, in other stacks: −0.14 V for 0.1 nm of its oxide, and −0.22 V for 0.7 nm (Zheng et al., IEEE Transactions on Electron Devices, 2022).", "limits": "There is no silicon channel, gate metal or fixed charge, and the layer was put at the interface by hand. The potentials have no explicit long-range electrostatics. PET-MAD's energies favour large dipoles more than r²SCAN's do, so it probably exaggerates differences between layers. The slab's free faces can set its gap. The melt's height is fixed by an assumed volume for each oxide, which the added thickness mostly repeats.", "note": "This is one small glass. Its step scatters from glass to glass by 0.6 to 1.2 V, depending on the layer, so only the mean of many is a prediction. A state's shares are as our DFT code divides it among the atoms, and another division would give other shares.", "caution": "Some of these results are doubtful; see the notes after them.", "zero_of_the_shifts": "The blank only adds HfO₂ to HfO₂, which should shift nothing, yet its vacuum step lies 0.26 ± 0.05 V from that of the stack with no layer, for an unknown cause. So the zero of these shifts is unsure by about that much, and those from the blank were mostly more negative than the measured ones.", "threshold_shift_of_all_cells_V": {"mean": -0.321, "standard_error": 0.068, "cells": 128, "mean_from_the_stack_with_no_layer": -0.056}, "r2SCAN": {"vacuum_step_hafnia_less_silica_eV": -0.974, "slab_gap_eV": 4.383, "highest_filled_state_shares": {"Si": 0.02, "O": 0.96, "Hf": 0.01, "Y": 0.01, "Dy": 0.01}, "lowest_empty_state_shares": {"Si": 0.0, "O": 0.39, "Hf": 0.6, "Y": 0.0, "Dy": 0.0}, "threshold_shift_V": -1.001, "largest_force_left_eV_per_angstrom": 0.109, "dopants": {"Dy": {"effective_coordination_number": 4.97, "oxygen_bond_angstrom": 2.251, "share_of_its_oxygens_on_Si": 0.7, "share_of_its_oxygens_on_Hf": 0.44}, "Y": {"effective_coordination_number": 5.67, "oxygen_bond_angstrom": 2.294, "share_of_its_oxygens_on_Si": 0.64, "share_of_its_oxygens_on_Hf": 0.27}}, "Si_O_Si_bridges": 38, "oxygens_on_one_Si": 20, "O_O_bonds": 0}, "structure_from_the_learned_potentials": {"cell_angstrom": [10.5, 10.5, 29.0], "elements": "Si Si O O O Si O Si Si O O Si O O Si O O O O O O Si O O Si Si Si Si O O O Si O O O O Si O Si O O O O O Si O O O Si O O Si O Si O O Si O O O Si O Si O O O O O Si O Si O O O O Hf O Hf O Hf O O Hf O Hf Hf O O Hf O O O Hf O Hf O Hf O O O Hf O Hf O Hf Hf O Hf O O O O O O O O O O O O Hf O O O O Hf Hf O O Hf O O O Hf Hf Hf O Hf O O Hf O O O O O Y Dy O Dy O Dy O Dy O Dy Dy O O O Y O O O", "tags": "01101100010001111011011010111101100111011111110010010011101000001100010021211111222212222112121221111122111221211121212122121212122221222111221111111111111111111111", "positions_angstrom": [[5.265, 9.789, 6.197], [7.538, 5.772, 9.22], [9.803, 6.353, 14.04], [4.364, 3.748, 6.602], [8.591, 5.246, 10.415], [2.723, 5.458, 16.526], [2.082, 4.79, 7.253], [4.171, 7.804, 8.211], [0.012, 1.104, 6.924], [2.804, 9.677, 12.285], [4.382, 6.175, 7.93], [0.307, 8.926, 5.933], [2.952, 1.602, 7.407], [9.006, 1.843, 12.733], [9.593, 9.201, 11.002], [1.945, 6.876, 16.804], [6.996, 1.217, 17.326], [5.263, 8.869, 7.575], [9.868, 2.844, 10.584], [0.678, 8.916, 11.178], [6.665, 4.502, 8.723], [5.283, 7.412, 10.823], [1.826, 2.954, 9.112], [0.81, 10.486, 6.036], [0.028, 1.994, 13.464], [8.231, 9.89, 6.17], [1.568, 8.63, 12.501], [6.047, 8.94, 13.407], [4.496, 6.159, 11.479], [5.306, 4.353, 20.256], [0.596, 0.721, 8.422], [7.317, 4.043, 16.435], [1.098, 1.226, 12.435], [3.448, 6.298, 5.561], [4.139, 8.991, 5.271], [9.147, 0.226, 10.666], [2.544, 0.721, 11.784], [7.405, 2.205, 10.329], [2.056, 1.378, 8.74], [2.172, 7.168, 12.869], [9.197, 8.232, 9.759], [0.512, 3.52, 13.677], [6.605, 6.798, 10.061], [6.479, 5.323, 12.98], [10.068, 4.418, 10.305], [4.07, 4.135, 13.074], [1.498, 8.148, 5.142], [10.365, 4.466, 8.729], [8.805, 1.749, 11.094], [6.758, 9.815, 5.511], [2.825, 8.132, 7.352], [6.25, 3.164, 9.638], [8.307, 6.558, 8.022], [2.994, 7.885, 5.744], [4.228, 8.064, 9.785], [2.585, 0.714, 10.119], [5.169, 4.824, 12.142], [8.932, 0.849, 6.561], [8.91, 8.607, 12.324], [9.318, 9.075, 5.243], [3.603, 5.219, 6.822], [0.397, 2.699, 6.814], [4.455, 2.186, 7.209], [5.073, 0.924, 6.372], [5.522, 3.759, 10.954], [0.547, 5.172, 11.284], [5.297, 2.321, 8.608], [10.45, 8.149, 7.351], [1.056, 3.74, 7.922], [5.93, 8.481, 11.82], [9.045, 8.014, 8.18], [8.076, 9.159, 7.602], [1.888, 5.625, 23.799], [7.108, 9.169, 18.397], [8.883, 5.625, 23.795], [9.106, 8.492, 18.17], [9.609, 7.422, 16.578], [3.831, 5.69, 19.765], [0.388, 7.559, 19.094], [9.132, 1.33, 16.908], [8.876, 2.816, 23.855], [1.882, 0.375, 23.805], [0.134, 1.667, 23.433], [0.138, 0.413, 21.849], [7.128, 0.367, 19.52], [8.89, 9.504, 22.335], [8.888, 0.376, 23.806], [0.133, 3.139, 22.046], [3.635, 6.915, 23.431], [8.936, 9.735, 20.204], [3.447, 4.863, 17.896], [5.385, 8.065, 23.858], [7.095, 5.228, 19.653], [5.381, 0.374, 23.791], [1.908, 8.666, 18.239], [7.143, 0.408, 21.849], [1.886, 4.252, 22.328], [8.844, 4.394, 20.276], [3.29, 2.102, 17.949], [1.76, 1.943, 19.944], [5.298, 2.233, 17.282], [10.495, 1.279, 14.952], [8.88, 4.25, 22.329], [7.121, 5.661, 21.849], [10.314, 5.782, 19.732], [3.588, 0.749, 19.728], [0.103, 4.679, 18.15], [5.378, 4.255, 22.331], [1.888, 2.817, 23.856], [5.679, 6.694, 19.456], [1.885, 8.067, 23.857], [0.179, 9.876, 18.198], [1.901, 4.729, 20.098], [1.713, 4.212, 16.226], [7.14, 8.385, 22.046], [5.363, 9.757, 20.244], [5.38, 5.623, 23.81], [5.43, 1.615, 19.316], [3.623, 0.406, 21.844], [8.72, 3.254, 16.212], [5.386, 9.496, 22.328], [5.378, 2.815, 23.856], [3.306, 7.505, 19.194], [3.636, 8.382, 22.038], [7.638, 5.544, 15.979], [3.63, 1.666, 23.425], [1.707, 3.401, 18.424], [3.632, 3.129, 22.03], [2.075, 9.55, 16.377], [7.134, 6.914, 23.433], [0.138, 8.385, 22.036], [0.14, 5.662, 21.844], [7.128, 3.135, 22.036], [0.149, 0.628, 19.747], [0.138, 6.919, 23.427], [1.887, 9.503, 22.329], [3.639, 5.658, 21.847], [5.181, 8.414, 18.519], [8.894, 1.45, 18.991], [6.243, 0.006, 13.581], [7.131, 1.669, 23.427], [8.89, 8.065, 23.858], [6.049, 3.394, 15.636], [3.565, 5.809, 15.187], [4.996, 7.651, 16.742], [3.719, 1.569, 12.415], [5.776, 6.471, 15.119], [2.821, 8.051, 15.009], [8.488, 6.658, 19.108], [8.382, 6.476, 12.507], [6.716, 4.014, 17.971], [2.078, 1.138, 16.072], [7.225, 7.938, 14.084], [10.001, 5.323, 15.959], [0.903, 9.005, 13.941], [1.946, 4.98, 12.928], [5.231, 1.922, 13.799], [8.857, 9.934, 16.439], [1.897, 9.828, 20.127], [0.559, 1.892, 17.6], [9.383, 8.648, 14.734], [4.754, 8.257, 14.108], [4.261, 1.464, 15.657], [3.719, 9.901, 18.263]]}, "structure_after_r2SCAN": {"cell_angstrom": [10.5, 10.5, 29.0], "elements": "Si Si O O O Si O Si Si O O Si O O Si O O O O O O Si O O Si Si Si Si O O O Si O O O O Si O Si O O O O O Si O O O Si O O Si O Si O O Si O O O Si O Si O O O O O Si O Si O O O O Hf O Hf O Hf O O Hf O Hf Hf O O Hf O O O Hf O Hf O Hf O O O Hf O Hf O Hf Hf O Hf O O O O O O O O O O O O Hf O O O O Hf Hf O O Hf O O O Hf Hf Hf O Hf O O Hf O O O O O Y Dy O Dy O Dy O Dy O Dy Dy O O O Y O O O", "tags": "01101100010001111011011010111101100111011111110010010011101000001100010021211111222212222112121221111122111221211121212122121212122221222111221111111111111111111111", "positions_angstrom": [[5.265, 9.789, 6.197], [7.549, 5.766, 9.215], [9.506, 6.386, 13.911], [4.364, 3.748, 6.602], [8.598, 5.271, 10.42], [2.29, 5.447, 16.382], [2.082, 4.79, 7.253], [4.171, 7.804, 8.211], [0.012, 1.104, 6.924], [2.689, 9.586, 12.193], [4.382, 6.175, 7.93], [0.307, 8.926, 5.933], [2.952, 1.602, 7.407], [8.808, 1.766, 12.598], [9.53, 9.225, 10.95], [1.504, 6.856, 16.639], [6.497, 1.235, 17.254], [5.263, 8.869, 7.575], [9.817, 2.839, 10.542], [0.588, 8.79, 11.075], [6.665, 4.502, 8.723], [5.225, 7.371, 10.771], [1.833, 2.951, 9.108], [0.81, 10.486, 6.036], [-0.187, 1.808, 13.333], [8.231, 9.89, 6.17], [1.467, 8.514, 12.405], [5.845, 8.956, 13.356], [4.409, 6.103, 11.34], [4.759, 4.4, 20.088], [0.596, 0.721, 8.422], [6.913, 4.034, 16.319], [0.801, 0.955, 12.292], [3.448, 6.298, 5.561], [4.139, 8.991, 5.271], [9.138, 0.225, 10.481], [2.331, 0.62, 11.744], [7.376, 2.166, 10.197], [2.056, 1.378, 8.74], [2.056, 7.071, 12.825], [9.087, 8.193, 9.771], [0.452, 3.257, 13.568], [6.574, 6.774, 10.038], [6.315, 5.416, 12.957], [10.068, 4.414, 10.31], [3.991, 4.115, 13.013], [1.498, 8.148, 5.142], [10.365, 4.466, 8.729], [8.747, 1.72, 10.961], [6.758, 9.815, 5.511], [2.825, 8.132, 7.352], [6.238, 3.169, 9.614], [8.307, 6.558, 8.022], [2.994, 7.885, 5.744], [4.188, 8.098, 9.774], [2.553, 0.672, 10.101], [5.08, 4.816, 12.084], [8.932, 0.849, 6.561], [8.789, 8.786, 12.303], [9.318, 9.075, 5.243], [3.603, 5.219, 6.822], [0.397, 2.699, 6.814], [4.455, 2.186, 7.209], [5.073, 0.924, 6.372], [5.535, 3.715, 10.966], [0.618, 5.075, 11.268], [5.297, 2.321, 8.608], [10.45, 8.149, 7.351], [1.056, 3.74, 7.922], [5.916, 8.394, 11.79], [9.045, 8.014, 8.18], [8.076, 9.159, 7.602], [1.321, 5.659, 23.63], [6.553, 9.176, 18.245], [8.316, 5.659, 23.626], [8.559, 8.514, 18.007], [9.224, 7.492, 16.446], [3.288, 5.734, 19.61], [-0.162, 7.58, 18.959], [8.683, 1.314, 16.777], [8.309, 2.85, 23.686], [1.315, 0.409, 23.636], [-0.433, 1.701, 23.264], [-0.429, 0.447, 21.68], [6.604, 0.397, 19.336], [8.323, 9.538, 22.166], [8.321, 0.41, 23.637], [-0.434, 3.173, 21.877], [3.068, 6.949, 23.262], [8.382, 9.756, 20.032], [2.985, 4.858, 17.761], [4.818, 8.099, 23.689], [6.553, 5.277, 19.499], [4.814, 0.408, 23.622], [1.345, 8.663, 18.078], [6.576, 0.442, 21.68], [1.319, 4.286, 22.158], [8.293, 4.434, 20.113], [2.798, 2.14, 17.808], [1.218, 1.965, 19.784], [4.829, 2.294, 17.195], [10.129, 1.047, 14.79], [8.314, 4.284, 22.16], [6.554, 5.695, 21.68], [9.773, 5.789, 19.561], [3.058, 0.766, 19.566], [-0.412, 4.681, 17.992], [4.811, 4.289, 22.162], [1.321, 2.851, 23.686], [5.132, 6.725, 19.245], [1.318, 8.101, 23.688], [-0.36, 9.916, 18.026], [1.356, 4.754, 19.933], [1.249, 4.243, 16.064], [6.573, 8.419, 21.877], [4.791, 9.787, 20.063], [4.814, 5.657, 23.64], [4.902, 1.652, 19.205], [3.056, 0.44, 21.674], [8.283, 3.215, 16.049], [4.819, 9.53, 22.159], [4.811, 2.849, 23.686], [2.772, 7.548, 19.037], [3.069, 8.416, 21.869], [7.261, 5.552, 15.928], [3.063, 1.7, 23.256], [1.193, 3.413, 18.264], [3.065, 3.163, 21.861], [1.538, 9.508, 16.227], [6.568, 6.948, 23.264], [-0.429, 8.419, 21.867], [-0.427, 5.696, 21.675], [6.561, 3.169, 21.867], [-0.373, 0.633, 19.606], [-0.429, 6.953, 23.258], [1.32, 9.537, 22.16], [3.072, 5.692, 21.678], [4.624, 8.459, 18.346], [8.406, 1.476, 18.842], [5.943, 0.034, 13.481], [6.564, 1.703, 23.258], [8.323, 8.099, 23.689], [5.63, 3.429, 15.517], [3.21, 5.75, 15.08], [4.437, 7.708, 16.545], [3.324, 1.599, 12.484], [5.464, 6.493, 15.0], [2.589, 8.052, 14.96], [7.948, 6.671, 18.905], [8.105, 6.672, 12.4], [6.265, 4.011, 17.839], [1.683, 1.098, 15.962], [7.025, 8.016, 14.081], [9.588, 5.42, 15.842], [0.762, 8.932, 13.805], [1.848, 4.859, 13.014], [4.92, 1.937, 13.763], [8.312, 9.943, 16.31], [1.351, 9.841, 19.966], [0.097, 1.906, 17.398], [9.223, 8.798, 14.64], [4.528, 8.233, 13.955], [3.864, 1.459, 15.569], [3.156, 9.952, 18.073]]}, "notes_on_the_results": {"known_limit": "Where our DFT code holds a lanthanide's 4f shell in the core, it uses pslibrary's PAW files with an added f projector. That projector was set by agreement with VASP, so a repeat in VASP isn't wholly independent. "}, "run_times": ["melt and quench of 2 cells with the learned potential PET-MAD, 64 runs (164 atoms): 2,912 to 4,964 s each on 4 vCPUs (AMD EPYC, Intel Xeon).", "r²SCAN relaxation in our DFT code, 128 runs (164 atoms): 131 to 1,145 s each on 16 vCPUs (AMD EPYC, Intel Xeon).", "HSE06 single point in our DFT code, 4 runs (164 atoms): 548 to 1,209 s each on 16 vCPUs (AMD EPYC, Intel Xeon)."]}